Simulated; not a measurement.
{"property": "adsorption energy", "adsorbate": "CF3COOH", "adsorbate_name": "trifluoroacetic acid", "adsorbate_formula": "C2HF3O2", "surface": "bare Cu₂O(111)", "series": ["Adsorption of the carboxylic acids, RCOOH, on bare Cu₂O(111), changing the group R", "Adsorption of CF3COOH on bare oxides, changing the oxide"], "definition": "The energy of the slab with one adsorbate, less those of the relaxed clean slab and the free adsorbate, so that a negative one means binding. It has no zero-point, thermal or spin–orbit term.", "method": "Plane-wave PAW DFT, with a dipole correction and Gaussian smearing of 0.01 eV, extrapolated to none. r²SCAN+rVV10 relaxed the slabs at a cutoff of 570 eV with the Γ point. rev-vdW-DF2, RPBE-D3, HSE06-D3 and ωB97M-V are self-consistent single points on those structures, at 510 eV (570 for ωB97M-V). D3 is the dftd3 library's, with zero damping for RPBE and Becke–Johnson damping for HSE06. The free adsorbate is in a box, at Γ. The DFT code's cutoffs are the middle of a smooth edge, and its single points have its search for lower electronic states. The slab's runs have no spin, and that with the adsorbate was tested for a magnetic state.", "slab": "The slab was cut from the bulk crystal, with 4 trilayers, of which the lowest 2 are held. Its back is bare and relaxed. Its cell has 32 O and 64 Cu, and one adsorbate on one side, which is 0.81 per nm².", "search": "The learned potential PET-MAD with D3 and another learned potential proposed poses from 240 starts and 48 further moves. DFT took a few steps in 12 trials, and went on to relax 7. The search was for the whole molecule, and didn't look for its reactions, whose products may lie much lower. Starts were put in contact, so a barrier may lie between the gas and a structure here.", "known_errors": "Against 25 measured energies of small molecules on bare MgO, TiO₂ and ZnO, r²SCAN+rVV10 passed our check. It missed them by 0.12 eV on average (20% of their mean), always binding too strongly, and changes between like cases by 0.08 eV (23%). The other methods' errors in the energies were 9% in rev-vdW-DF2, 17% in RPBE-D3, 24% in HSE06-D3 and 19% in ωB97M-V. None of those adsorbates had F, so this case counts as unchecked. In 76 adsorptions of molecules on silicon and, less often, its oxide and nitride, mostly weak ones, the mean differences from our values corrected to CCSD(T) were 8% (0.05 eV) for r²SCAN+rVV10, 10% for rev-vdW-DF2, 12% for ωB97M-V, 15% for RPBE-D3 and 17% for HSE06-D3. In 70 random cases, two searches that were at least as thorough as this one differed by over 0.05 eV in five (by up to 1.2 eV, or about 50%), and in a sixth only one of them found a minimum with the molecule whole. So a lower structure is missed in a few per cent or more. In 25 cases, 1.3 to 2 times the area moved the energy by 0.02 eV on average (1%), and 0.19 at most. In 27 cases on nine crystalline faces, a slab half as thick again moved it by 0.01 eV on average (1%) and 0.08 at most, but on rutile TiO₂(110) the thickness moved it by up to 0.3 eV (12%).", "notes": ["This is the stoichiometric face, whose singly bonded Cu have sunk sideways, 1.6 Å from their sites, and move easily. A face without them may be more stable, and wasn't tried.", "Relaxed again without the adsorbate, the slab ended 0.11 eV below its first form in r²SCAN+rVV10, and the energies count from that lower one. The search was then made again on the lowered slab, and its counts are of that second one."], "adsorption_energy_eV": {"r²SCAN+rVV10": -0.91, "rev-vdW-DF2": -0.69, "RPBE-D3": -0.56, "HSE06-D3": -0.81, "ωB97M-V": -0.96}, "agreement": "The 5 functionals agree on the sign. They span 0.40 eV, or 44% of r²SCAN+rVV10's value.", "lower_product_from_another_start": {"about": "So in r²SCAN+rVV10 the whole adsorbate is at best metastable. The barrier to this wasn't calculated and may be high, and other products may lie lower.", "binding": "It is split into C2F3O2 (bonded to the surface's Cu) and H (bonded to the surface's O). Within the adsorbate 1 O–H bond opened.", "energy_from_the_same_zero_eV": {"r²SCAN+rVV10": -1.68, "rev-vdW-DF2": -1.48, "RPBE-D3": -1.48, "HSE06-D3": -1.85, "ωB97M-V": -1.87}}, "log10_of_the_desorption_rate_per_s": {"about": "Only an estimate, which takes the binding energy for the barrier. Its prefactor of 1e16 per second is assumed, and could be off by two or three powers of ten. Each 0.1 eV of error in the energy is about another, and r²SCAN+rVV10 mostly binds too strongly, so the true rate is probably higher, and may lie outside the range. A reaction may come first.", "150 °C": {"r²SCAN+rVV10": 5, "range_over_the_functionals": [5, 9]}, "300 °C": {"r²SCAN+rVV10": 8, "range_over_the_functionals": [8, 11]}}, "in_r²SCAN+rVV10": {"geometry": {"about": "A bond here is a distance within 0.4 Å of the sum of two covalent radii, or 0.3 Å with H.", "binding": "1 of its O is bonded to 1 Cu of the surface.", "bonds_to_the_surface": {"adsorbate O (which had bonds to 1 C) to surface Cu (which had bonds to 1 O)": {"ang": [1.91], "bond_index_ICOBI": [0.24]}}, "height_of_its_lowest_O_over_the_outermost_O_ang": 1.25, "its_most_changed_bonds_free_and_adsorbed_ang": {"C–O": [[1.194, 1.22], [1.335, 1.316]], "C–C": [[1.545, 1.537]], "C–F": [[1.326, 1.321], [1.34, 1.345], [1.34, 1.343]]}, "largest_move_in_the_slab_but_for_H_ang": {"Cu": 0.82}, "shortest_distance_to_its_periodic_images_ang": 8.42}, "parts_of_the_energy_eV": {"straining_the_slab": 0.39, "straining_the_adsorbate": 0.17, "joining_the_two_in_those_shapes": -1.47}, "rVV10's_term_within_the_whole_eV": -0.31, "bader_charges_e": {"net_on_the_adsorbate's_atoms": -0.05, "at_its_closest_bonds_before_and_after": {"adsorbate O (which had bonds to 1 C)": [-1.18, -1.22], "surface Cu (which had bonds to 1 O)": [0.33, 0.6]}}, "dipole_of_the_free_adsorbate_debye": 2.21, "shift_of_the_vacuum_level_on_adsorption_eV": -0.57, "other_relaxed_structures": [{"binding": "1 of its O is bonded to 1 Cu of the surface; 1 of its C is bonded to 1 O of the surface.", "closest_bonds": ["adsorbate O (which had bonds to 1 C) to surface Cu (which had bonds to 1 O), 1.86 Å", "adsorbate C (which had bonds to 1 C and 2 O) to surface O (which had bonds to 3 Cu), 1.49 Å"], "energy_from_the_same_zero_eV": -0.89}], "structure": {"about": "In Å, from the slab's nearest atom, with z along the outward normal.", "cell_ang": [[11.965, 0.0, 0.0], [-5.982, 10.362, 0.0], [0.0, 0.0, 30.0]], "adsorbate": ["O 0.64 -2.14 2.52", "C 1.15 -0.93 2.43", "O 0.62 -0.03 1.81", "C 2.39 -0.64 3.29", "F 1.99 -0.14 4.47", "F 3.07 -1.77 3.54", "F 3.20 0.24 2.72", "H 1.27 -2.74 2.94"], "nearest_atoms_of_the_slab": ["Cu 0.00 0.00 0.00", "O 2.66 -1.68 0.47", "Cu 1.21 -2.50 -0.29", "Cu 2.69 -0.02 -0.30", "O -0.42 -3.36 -0.49", "Cu -1.74 -2.11 -0.17", "O 2.74 1.82 -0.48", "Cu 1.40 3.02 -0.09", "O -0.36 0.42 -1.78", "Cu 4.28 -2.25 -0.07", "Cu 4.30 2.71 -0.03"]}}, "orbital_levels_from_the_vacuum_eV": {"about": "A thin slab's edges differ from a thick crystal's, and may be those of either face. An empty level within 1.2 eV of the vacuum is left out.", "r²SCAN+rVV10": {"free_adsorbate": {"highest_filled": -7.88, "lowest_empty": -2.14}, "clean_slab_on_the_mesh": {"highest_filled": -5.04, "lowest_empty": -4.18}, "with_the_adsorbate_on_the_mesh": {"highest_filled": -4.47, "lowest_empty": -3.56, "shares_of_those_on_the_adsorbate": [0.0, 0.0]}}, "HSE06": {"free_adsorbate": {"highest_filled": -8.9, "lowest_empty": -1.68}, "clean_slab_on_the_mesh": {"highest_filled": -5.63, "lowest_empty": -3.61}, "with_the_adsorbate_on_the_mesh": {"highest_filled": -5.06, "lowest_empty": -2.97, "shares_of_those_on_the_adsorbate": [0.0, 0.01]}}}, "runs_below": "They are those on the slab with its adsorbate, and any that ran out of memory. The references' had like inputs, and are left out with their warnings. The first steps were stopped after six on purpose, which the DFT code can call a failure.", "run_times": ["relaxations with a learned potential, and not DFT, 2 runs (104 atoms): 50 to 53 s each on one shared H100.", "search for poses with the learned potential PET-MAD-S 1.6.0 and D3, 2 runs (104 atoms): 1,274 to 1,491 s each on 16 vCPUs (AMD EPYC).", "r²SCAN+rVV10 first steps from several poses in the DFT code, 9 runs (104 atoms): 187 to 1,024 s each on 8 vCPUs (AMD EPYC, Intel Xeon).", "r²SCAN+rVV10 relaxation, 18 runs (104 atoms): 106 to 1,051 s each on 8 vCPUs (AMD EPYC, Intel Xeon).", "run in the DFT code that needed more memory, 3 runs: 655 to 2,198 s each on 8 vCPUs (AMD EPYC, Intel Xeon).", "r²SCAN+rVV10 single point (104 atoms): 278 s on 16 vCPUs (Intel Xeon).", "r²SCAN+rVV10 single point, 4 runs (104 atoms): 239 to 2,447 s each on 8 vCPUs (AMD EPYC, Intel Xeon).", "rev-vdW-DF2 and RPBE single points, 2 runs (104 atoms): 99 to 174 s each on 8 vCPUs (Intel Xeon).", "HSE06 single point, 2 runs (104 atoms): 643 to 1,204 s each on 8 vCPUs (AMD EPYC, Intel Xeon).", "ωB97M-V single point, 2 runs (104 atoms): 1,490 to 2,371 s each on 16 vCPUs (Intel Xeon)."]}